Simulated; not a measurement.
{"reaction": "CoHI → Co + HI", "what": "Reductive elimination of H–I from hydridoiodocobalt, in the gas", "about": "Each species is calculated as one uncharged molecule in vacuum, in its lowest form found, whatever its form in a real solid, liquid or vapour. Molecules are chosen to fill series, and some have never been made.", "series": ["Reductive elimination of H–I from MHI, in the gas", "Reductive elimination of H–X from CoHX, in the gas"], "method": {"program": "The DFT code, in Gaussian basis sets, with all electrons and scalar relativity (X2C).", "structures": "Shapes, conformers and spins were searched with the learned potential OrbMol-v2. The lowest few of each spin were then relaxed in PBE0-D3(BJ), which also gave the harmonic vibrations. That used x2c-TZVPPall on C and H, and the energies' basis on other atoms.", "energies": "Single points on those structures, each with a search for lower electronic states, in x2c-TZVPPall (quadruple zeta from K on) with added diffuse functions, and with no counterpoise correction. Open shells are unrestricted, and so is a singlet where that lowers it. Each species has the spin that is lowest in ωB97M-V, which is the main method. ωB97M(2) is a double hybrid. Its second-order term can fail badly for a partly filled d shell, above all in the first row.", "CCSD(T)": "On restricted Hartree–Fock orbitals, in x2c-TZVPPall, plus MP2's change on going to x2c-QZVPPall with added diffuse functions. Hf to Hg instead have cc-pwCVTZ-PP and cc-pwCVQZ-PP, with core potentials. The valence is correlated, with any shells just under it, and the rest is frozen. It isn't extrapolated to a complete basis. Where CCSD(T)'s reference wasn't Hartree–Fock's lowest determinant, both runs of MP2 kept that reference, by maximum overlap. ", "thermal_terms": "An ideal gas at 1 bar, of rigid rotors with PBE0-D3(BJ)'s unscaled harmonic vibrations. The entropy of modes under about 100 cm⁻¹ is damped by Grimme's formula. Only one conformer counts, so entropies and free energies of floppy molecules are rough. All the methods share these terms, and the spin–orbit shift.", "charges_and_bond_orders": "Intrinsic charges and spin populations come from the DFT code's own form of intrinsic atomic orbitals, and bond orders are Wiberg–Mayer indices in similar orbitals.", "spin_orbit_coupling": "Only degenerate radicals' first-order lowering is counted, from their PBE0 orbitals, or for a free atom from the DFT code's built-in PBE atom."}, "check_against_measurements": "This reaction counts as unchecked, as the check had too few cases like it. On 16 measured enthalpies of reductive elimination (of H2, CH4, SiH4 or a halogen, mostly from groups 13 and 14), ωB97M-V is off by a mean of 11 kJ/mol (3.7%), and passes the marks that were set beforehand.", "check_of_the_search": "Of 139 random reactions that were searched again, with 2.5 times the effort and other random starts, 0 of 263 species and 2 of 32 saddles came out over 4 kJ/mol lower. The largest fall in a barrier was 41 kJ/mol (13%). The reaction enthalpies moved by a mean of 0.1 kJ/mol (0.04%). That leaves out 1 whose repeat hadn't ended.", "doubts": ["CoHI has a degenerate ground state, whose spin–orbit lowering (about 11 kJ/mol to first order) is treated only roughly, and may be missed in part or wholly. Every method shares that error.", "Co has a degenerate ground state, whose spin–orbit lowering (about 10 kJ/mol to first order) is treated only roughly, and may be missed in part or wholly. Every method shares that error.", "Some of these results are doubtful; see the notes after them."], "products_less_reactants": {"enthalpy_at_298_K_kJ_per_mol": {"ωB97M-V": 195.1, "PBE0-D3(BJ)": 214.1, "r²SCAN-D4": 231.7, "ωB97M(2)": 205.5, "CCSD(T)": 197.3}, "agreement": "The 5 values agree on its sign. They span 37 kJ/mol, or 19% of ωB97M-V's.", "its_parts_kJ_per_mol": {"ωB97M-V electronic energy": 193.1, "spin–orbit shift": 1.2, "PBE0-D3(BJ) zero-point energy": -0.3, "heating to 298 K": 1.1}, "PBE0-D3(BJ)_entropy_at_298_K_J_per_mol_K": 98, "ωB97M-V_Gibbs_energy_at_1_bar_kJ_per_mol": {"298 K": 166, "500 K": 146, "700 K": 126}, "D3(BJ)_dispersion's_part_of_PBE0's_value_kJ_per_mol": 3.6}, "barrier": {"path": "One step, in the reactant's spin, in which a hydrogen moves from the centre to the ligand, which leaves. No other mechanism was searched, and one may be faster.", "search": "It's the lowest found in 16 tries with the learned potential OrbMol-v2, refined in ωB97M-V. It was followed downhill to both sides in ωB97M-V too.", "check_against_measurements": "This reaction counts as unchecked, as the check had too few cases like it. A check on 9 measured activation energies (of β-hydride elimination from alkyls of B, Al and Ga, and of the decay of SiH4, Si2H6 and GeH4) missed its marks, as only 5 gave a saddle in PBE0. With ωB97M-V added for such saddles, 9 of the same cases give one, and ωB97M-V is off by a mean of 10 kJ/mol (6.3%), and most on Si2H6, whose saddle lies under its products. Its changes between like molecules are 83% off, and too few are clear for a verdict.", "notes": ["PBE0-D3(BJ) gave no saddle here that could be followed down to both sides, so for this barrier the structures and vibrations of the saddle and the reactants are ωB97M-V's."], "from_the_separate_reactants_to_the_saddle_without_tunnelling": {"enthalpy_at_298_K_kJ_per_mol": {"ωB97M-V": 216.4, "PBE0-D3(BJ)": 193.7, "r²SCAN-D4": 188.1, "ωB97M(2)": 205.2, "CCSD(T)": 221.0}, "agreement": "The 5 values agree on its sign. They span 33 kJ/mol, or 15% of ωB97M-V's.", "its_parts_kJ_per_mol": {"ωB97M-V electronic energy": 220.7, "spin–orbit shift": -0.3, "ωB97M-V zero-point energy": -3.6, "heating to 298 K": -0.3}, "ωB97M-V_entropy_at_298_K_J_per_mol_K": 10, "ωB97M-V_Gibbs_energy_at_1_bar_kJ_per_mol": {"298 K": 213, "500 K": 213, "700 K": 213}, "D3(BJ)_dispersion's_part_of_PBE0's_value_kJ_per_mol": -2.8}, "saddle_in_ωB97M-V_with_PBE0's_charges_and_orders": {"imaginary_wavenumber_cm⁻¹": 765, "breaking": [{"bond": "Co–H", "length_Å": 2.061, "order": 0.18}, {"bond": "Co–I", "length_Å": 3.122, "order": 0.23}], "forming": [{"bond": "I–H", "length_Å": 1.655, "order": 0.82}], "moving_hydrogen's_intrinsic_charge_e": 0.01, "centre's_intrinsic_charge_e": 0.11, "atoms_Å": "Co 0.000 0.000 0.000; H 1.617 1.191 -0.461; I 2.783 0.424 -1.349"}}, "rates": {"method": "Transition-state theory for this one path, with no tunnelling or recrossing. It's capped where the step or its reverse would outrun the collisions of hard spheres 5 Å across. It's the forward rate alone, in the high-pressure limit, so a small molecule at a reactor's pressure can be far slower, and a surface far faster. The rates aren't checked against measurements, and an error of 10 kJ/mol changes one 8-fold at 300 °C. The methods share their entropies, whose error can be tenfold too, and isn't in the spread.", "200 °C": {"log10_of_the_rate_per_s": {"ωB97M-V": -10.5, "PBE0-D3(BJ)": -8.7, "r²SCAN-D4": -10.6, "ωB97M(2)": -9.2, "CCSD(T)": -11.0}, "spread_across_methods_in_powers_of_ten": 2.3, "in_ωB97M-V": {"set_by": "the saddle", "ΔH_kJ_per_mol": 215, "log10_of_the_prefactor_of_exp(−ΔH/RT)_per_s": 13.3}}, "300 °C": {"log10_of_the_rate_per_s": {"ωB97M-V": -6.3, "PBE0-D3(BJ)": -4.6, "r²SCAN-D4": -6.2, "ωB97M(2)": -5.3, "CCSD(T)": -6.7}, "spread_across_methods_in_powers_of_ten": 2.1, "in_ωB97M-V": {"set_by": "the saddle", "ΔH_kJ_per_mol": 215, "log10_of_the_prefactor_of_exp(−ΔH/RT)_per_s": 13.3}}, "400 °C": {"log10_of_the_rate_per_s": {"ωB97M-V": -3.3, "PBE0-D3(BJ)": -1.8, "r²SCAN-D4": -3.1, "ωB97M(2)": -2.5, "CCSD(T)": -3.7}, "spread_across_methods_in_powers_of_ten": 1.9, "in_ωB97M-V": {"set_by": "the saddle", "ΔH_kJ_per_mol": 214, "log10_of_the_prefactor_of_exp(−ΔH/RT)_per_s": 13.2}}}, "species": [{"species": "CoHI", "name": "hydridoiodocobalt", "formula": "HCoI", "spin": "quartet", "⟨S²⟩_in_ωB97M-V": 3.758, "spins_tried": ["doublet", "quartet"], "starts_relaxed": {"by the learned potential": 14, "by DFT, until clearly higher": 6}, "in_PBE0-D3(BJ)": {"bonds_to_the_centre": [{"ligand": "H", "count": 1, "distances_Å": {"Co–H": 1.56}, "bond_order": 0.65, "relaxed_force_constant_N_per_m": 204, "ligand's_intrinsic_charge_e": -0.44}, {"ligand": "I", "count": 1, "distances_Å": {"Co–I": 2.475}, "bond_order": 0.56, "relaxed_force_constant_N_per_m": 160, "ligand's_intrinsic_charge_e": -0.63}], "angles_degrees": {"H–Co–I": [180]}, "centre's_charge_e": {"intrinsic": 1.07, "Bader": 0.93}, "centre's_intrinsic_spin_population": 2.96, "dipole_moment_D": 1.49, "highest_filled_level_eV": -7.55, "orbital_gap_eV": 3.59, "zero_point_energy_kJ_per_mol": 14.3, "entropy_at_298_K_J_per_mol_K": 288, "strongest_harmonic_infrared_bands_[cm⁻¹,km/mol]": [[131, 280], [258, 21], [1872, 387]], "atoms_Å": "Co 0.000 0.000 0.000; H -1.123 0.626 0.883; I 1.774 -1.007 -1.402"}}, {"species": "Co", "name": "cobalt atom", "formula": "Co", "spin": "quartet", "⟨S²⟩_in_ωB97M-V": 3.755, "spins_tried": ["doublet", "quartet"], "electronic_energies_of_other_low_spins_over_this_one_kJ_per_mol": {"broken-symmetry doublet (a mixture of spins, with ⟨S²⟩ = 1.76 in ωB97M-V)": {"ωB97M-V": 61.5, "PBE0-D3(BJ)": 53.2, "r²SCAN-D4": 45.7, "ωB97M(2)": 50.2}}, "in_PBE0-D3(BJ)": {"centre's_intrinsic_spin_population": 3.0, "dipole_moment_D": 0.0, "highest_filled_level_eV": -5.8, "orbital_gap_eV": 3.13, "zero_point_energy_kJ_per_mol": 0.0, "entropy_at_298_K_J_per_mol_K": 180, "atoms_Å": "Co 0.000 0.000 0.000"}}, {"species": "HI", "name": "hydrogen iodide", "formula": "HI", "smiles": "I", "spin": "singlet"}], "notes_on_the_results": {"doubts": ["CCSD(T) is unsure for the saddle, whose T1 diagnostic is 0.051."]}, "run_times": ["search over shapes, conformers and spins, with the learned potential OrbMol-v2, 2 runs (2 to 3 atoms): 9 to 10 s each on 4 vCPUs (AMD EPYC).", "PBE0-D3(BJ) relaxations and vibrations, in the DFT code, 3 runs (1 to 3 atoms): 9 to 914 s each on 4 vCPUs (AMD EPYC).", "single points in four functionals, with PBE0's charges and bond orders, in the DFT code, 6 runs (1 to 3 atoms): 8 to 241 s each on 4 vCPUs (AMD EPYC).", "PBE0 single points without and with spin–orbit coupling, in the DFT code, 5 runs (1 to 3 atoms): 3 to 41 s each on 4 vCPUs (AMD EPYC).", "CCSD(T) in a triple-zeta basis, and MP2 in a quadruple-zeta one, in the DFT code, 4 runs (3 atoms): 128 to 231 s each on 8 vCPUs (AMD EPYC, Intel Xeon).", "CCSD(T) in a triple-zeta basis, and MP2 in a quadruple-zeta one, in the DFT code, 2 runs (1 to 2 atoms): 3 to 11 s each on 4 vCPUs (AMD EPYC).", "search for the saddle point, with the learned potential OrbMol-v2 (3 atoms): 40 s on 4 vCPUs (AMD EPYC).", "PBE0-D3(BJ) saddle search and vibrations, in the DFT code (3 atoms): 715 s on 4 vCPUs (AMD EPYC).", "ωB97M-V saddle search, relaxations and vibrations, in the DFT code (3 atoms): 2,735 s on 4 vCPUs (AMD EPYC)."]}